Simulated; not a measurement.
{"title": "On SrF₂(111), one Sr atom takes 2 Me₂amd in exchange for the surface's halide", "sort": "ligand exchange", "process": "A model of a step in thermal atomic layer etching. Materials and reagents are varied systematically, so this pair needn't be a known or workable etch.", "surface": "SrF₂(111). The reacting atom is one of the top Sr atoms, chosen for its low coordination. It starts with 7 F as neighbours, of which no F is terminal.", "notation": "Each energy is that of its equation's right side less the left, so it's negative where energy is released. What isn't in square brackets is a gas. Me₂amd is N,N'-dimethylacetamidinate.", "series": [{"series": "On fluorides and fluorinated surfaces, a metal atom takes 2 Me₂amd in exchange for the surface's halide", "what_changes": "the surface", "here": "SrF₂(111)"}, {"series": "On the (111) face of a fluorite difluoride, a metal atom takes 2 Me₂amd in exchange for the surface's halide", "what_changes": "the compound", "here": "SrF₂"}, {"series": "On SrF₂(111), one Sr atom takes 2 of an anionic ligand in exchange for the surface's halide", "what_changes": "the ligand", "here": "Me₂amd"}, {"series": "On SrF₂(111), one Sr atom takes one Me₂amd after another", "what_changes": "their number", "here": 2}, {"series": "On fluorides and fluorinated surfaces, a metal atom takes as many Me₂amd as its valence", "what_changes": "the surface", "here": "SrF₂(111)"}], "method": {"slab": "The slab was cut from the crystal, at r²SCAN+rVV10's lattice, as a stoichiometric and nonpolar one whose ending the learned potential PET-MAD chose. Both its sides were relaxed in r²SCAN+rVV10 before its lowest atoms were held. For this record DFT relaxed all but the 18 held atoms of the slab's 81 (Sr₂₇F₅₄), in a periodic cell of 12.23 by 12.23 Å at 60° (1.29 nm²) that is 27.5 Å high.", "dft": "Plane-wave PAW DFT in our DFT code, with a cutoff of 570 eV (around which the plane waves fade out), the Γ point alone, Gaussian smearing of 0.02 eV and a dipole correction. Each gas is one molecule in a box, at the same cutoff. Structures were converged on r²SCAN+rVV10's own forces, to 0.03 eV/Å unless a doubt says otherwise, by our optimiser, in which a learned potential only chooses the next point. Each energy is then a single point with a search for lower electronic states, magnetic ones included. The values in HSE06-D3(BJ), rev-vdW-DF2, RPBE and ωB97M-V are such single points on r²SCAN+rVV10's structures, and not those methods' own minima or saddles. RPBE has no dispersion term, so can put a state that dispersion binds, as it does a large adsorbed molecule, far too high.", "search": "Each changed surface was searched with the potential PET-MAD-S 1.6, learned from r²SCAN without spin, with D3(BJ) added, in 144 to 480 relaxations from random starts, short hot dynamics, ligands placed anew and hops of anions. Only forms in which every ligand is whole and bonded to the reacting atom, and no other metal atom has moved by over 1.6 Å, were counted. Those counts include a deeper search, from new starts and with more moves of anions, for the surface with 2 Me₂amd on its Sr atom and 2 F fewer and the surface without its Sr atom and 2 F. The vacancy was also searched without the limit on moves, which gained 0.1 eV at most. Molecules' shapes and spins were searched with the learned potential OrbMol-v2. DFT relaxed the lowest one or few of each, and its own lowest is given. A lower form may exist.", "crystal": "The bulk crystal is SrF₂ in the space group Fm-3m, relaxed in r²SCAN+rVV10, with a 6×6×6 mesh of k-points."}, "known_errors": ["This sort missed our check against the temperatures at which chlorosilanes and TiCl₄ begin to etch fluoride powders, which tests only an order. Over 17 cases, the energy of an atom's whole removal from one flat face in r²SCAN+rVV10 put 28 of 38 like pairs (74%) in the measured order, where the mark was 75% and chance gives 50%. Those cases rest on seven slabs, and no other ligand or sort of surface was tested.", "A search with twice the effort and another seed led DFT to a form of one of the changed surfaces over 0.1 eV lower in 11 of 46 repeated cases (by up to 1.33 eV). Those repeats were made without any deeper search. On halides, slabs with 1.5 to 2.1 times the atoms changed 12 cases' energies by 0.076 eV on average (2.1% of their mean size), and by at most 0.22. VASP, on the same structures and where it found the same total moments, changed 26 cases' energies by 0.035 eV on average (1.3% of their mean size), and by at most 0.18. A finer k-mesh changed 24 cases' energies by 0.007 eV on average (0.2% of their mean size), and by at most 0.08.", "With two or more ligands on the atom, one search alone can miss a far lower form. ", "Molecules and crystals passed our check of the changes between like cases, against measured or tabulated enthalpies, which include the vibrations that these energies lack. r²SCAN+rVV10's mean errors, with their shares of the enthalpies' mean size, were 0.17 eV (5%) for 19 sublimations of halides, 0.10 eV (9%) for 13 gaseous dimers and adducts, 0.31 eV (33%) for 9 gas reactions that each exchange two to four F for Cl (half of it from InF₃ alone) and 0.33 eV (35%) for 4 reactions that form gaseous acetylacetonates. In the first two groups its values mostly lie above the enthalpies. On r²SCAN+rVV10's structures the four shares were 4, 8, 50 and 52% in HSE06-D3(BJ); 11, 10, 39 and 46% in rev-vdW-DF2; 43, 42, 41 and 53% in RPBE; 4, 5, 35 and 24% in ωB97M-V.", "Energies are electronic ones, extrapolated to no smearing, with no zero-point, thermal or entropy terms and no spin–orbit coupling. They hold for this slab and coverage, and the slab's size wasn't varied for this case.", "These are differences between minima. No barrier was calculated, nor any decomposition of the ligands, and each gas is the one written molecule, though some would condense or form larger ones."], "values": [{"quantity": "energy to take up the last ligand from its acid", "definition": "[the surface with 1 Me₂amd on its Sr atom and 1 F fewer] + H(Me₂amd) → [the surface with 2 Me₂amd on its Sr atom and 2 F fewer] + HF", "eV": {"r²SCAN+rVV10": 1.28, "HSE06-D3(BJ)": 1.11, "rev-vdW-DF2": 1.3, "RPBE": 2.12, "ωB97M-V": 1.24}, "agreement": "The 4 methods with dispersion agree on the sign, and span 0.19 eV, or 15% of r²SCAN+rVV10's value. RPBE, without dispersion, has the same sign as r²SCAN+rVV10."}, {"quantity": "energy for the atom to leave with its ligands", "definition": "[the surface with 2 Me₂amd on its Sr atom and 2 F fewer] → [the surface without its Sr atom and 2 F] + Sr(Me₂amd)₂", "eV": {"r²SCAN+rVV10": 4.96, "HSE06-D3(BJ)": 5.06, "rev-vdW-DF2": 4.39, "RPBE": 2.02, "ωB97M-V": 5.04}, "agreement": "The 4 methods with dispersion agree on the sign, and span 0.67 eV, or 14% of r²SCAN+rVV10's value. RPBE, without dispersion, has the same sign as r²SCAN+rVV10."}, {"quantity": "energy for the atom to leave as its plain halide", "definition": "[the starting surface] → [the surface without its Sr atom and 2 F] + SrF₂", "eV": {"r²SCAN+rVV10": 6.8, "HSE06-D3(BJ)": 6.65, "rev-vdW-DF2": 6.22, "RPBE": 5.05, "ωB97M-V": 6.88}, "agreement": "The 4 methods with dispersion agree on the sign, and span 0.66 eV, or 10% of r²SCAN+rVV10's value. RPBE, without dispersion, has the same sign as r²SCAN+rVV10."}, {"quantity": "energy of the whole removal from this site", "definition": "[the starting surface] + 2 H(Me₂amd) → [the surface without its Sr atom and 2 F] + Sr(Me₂amd)₂ + 2 HF", "eV": {"r²SCAN+rVV10": 7.64, "HSE06-D3(BJ)": 7.38, "rev-vdW-DF2": 7.12, "RPBE": 6.15, "ωB97M-V": 7.67}, "agreement": "The 4 methods with dispersion agree on the sign, and span 0.55 eV, or 7% of r²SCAN+rVV10's value. RPBE, without dispersion, has the same sign as r²SCAN+rVV10."}, {"quantity": "energy of the whole removal from the bulk crystal", "definition": "[one Sr atom's share of the bulk crystal] + 2 H(Me₂amd) → Sr(Me₂amd)₂ + 2 HF", "eV": {"r²SCAN+rVV10": 5.48, "HSE06-D3(BJ)": 5.31, "rev-vdW-DF2": 5.1, "RPBE": 4.39, "ωB97M-V": 5.43}, "agreement": "The 4 methods with dispersion agree on the sign, and span 0.38 eV, or 7% of r²SCAN+rVV10's value. RPBE, without dispersion, has the same sign as r²SCAN+rVV10."}], "states": {"about": "All of these are r²SCAN+rVV10's, unless a key names another method. An atom's number is its place in the cell, and a bonded neighbour is any atom within about 1.3 times the sum of the covalent radii. A slab's gap and edges are those of the whole thin slab at its k-points, surface states and underside included, so they aren't the material's own. Where a molecule has no bound empty level, its LUMO is a state of its box. The dipole is the whole cell's, and is positive where its positive end is on top. Numbers differ from state to state. Positions are those of the reacting atom, its ligands and their bonded neighbours, or of the atoms around a vacancy, with the vacuum along +z.", "each": [{"state": "the starting surface", "formula": "Sr₂₇F₅₄", "bonded_neighbours_Å": {"Sr21": "F45 2.47, F70 2.49, F71 2.49, F65 2.49, F43 2.50, F63 2.50, F44 2.50"}, "bonds_that_tie_it_to_the_surface_Å": {"Sr21": [2.47, 2.49, 2.49, 2.49, 2.5, 2.5, 2.5]}, "bader_charges_e": {"Sr21": 1.72}, "gap_eV": {"r²SCAN+rVV10": 7.2, "HSE06-D3(BJ)": 8.32}, "band_edges_from_the_vacuum_eV": {"r²SCAN+rVV10": {"highest_filled": -8.15, "lowest_empty": -0.95}, "HSE06-D3(BJ)": {"highest_filled": -9.22, "lowest_empty": -0.9}}, "dipole_e_Å": 0.0, "positions_Å": "Sr21 10.19 3.53 13.45; F43 10.19 1.17 12.61; F44 12.23 4.70 12.61; F45 10.19 3.53 10.98; F63 8.15 4.70 12.61; F65 12.23 2.35 14.26; F70 10.19 5.88 14.25; F71 8.15 2.35 14.26"}, {"state": "the surface with 1 Me₂amd on its Sr atom and 1 F fewer", "formula": "Sr₂₇C₄H₉N₂F₅₃", "other_starts_relaxed_by_dft_lie_higher_by_eV": [0.0], "bonded_neighbours_Å": {"Sr21": "F69 2.46, F64 2.48, F44 2.48, F43 2.48, F62 2.49, F45 2.52, N81 2.80"}, "bonds_that_tie_it_to_the_surface_Å": {"Sr21": [2.46, 2.48, 2.48, 2.48, 2.49, 2.52]}, "ligands'_bonds_to_metal_atoms_Å": ["Me₂amd: N81–Sr19 2.81, N81–Sr21 2.80, N85–Sr24 2.53, C86–Sr24 3.10"], "rise_from_its_starting_place_Å": 0.07, "bader_charges_e": {"Sr21": 1.71, "N81": -1.29, "N85": -1.31, "sum over the ligands": -0.81}, "gap_eV": {"r²SCAN+rVV10": 3.69, "HSE06-D3(BJ)": 4.25}, "dipole_e_Å": 0.1}, {"state": "the surface with 2 Me₂amd on its Sr atom and 2 F fewer", "formula": "Sr₂₇C₈H₁₈N₄F₅₂", "other_starts_relaxed_by_dft_lie_higher_by_eV": [0.0, 0.13, 0.13], "bonded_neighbours_Å": {"Sr21": "F68 2.43, F63 2.48, F43 2.49, F61 2.49, F44 2.59, N80 2.75, N99 2.77"}, "bonds_that_tie_it_to_the_surface_Å": {"Sr21": [2.43, 2.48, 2.49, 2.49, 2.59]}, "ligands'_bonds_to_metal_atoms_Å": ["Me₂amd: N80–Sr19 2.78, N80–Sr21 2.75, N84–Sr24 2.54, C85–Sr24 3.06", "Me₂amd: N95–Sr27 2.55, C96–Sr27 3.10, N99–Sr21 2.77, N99–Sr25 2.81"], "rise_from_its_starting_place_Å": 0.15, "bader_charges_e": {"Sr21": 1.69, "N80": -1.29, "N84": -1.31, "N95": -1.31, "N99": -1.29, "sum over the ligands": -1.62}, "gap_eV": {"r²SCAN+rVV10": 3.65, "HSE06-D3(BJ)": 4.18}, "band_edges_from_the_vacuum_eV": {"r²SCAN+rVV10": {"highest_filled": -4.38, "lowest_empty": -0.73}, "HSE06-D3(BJ)": {"highest_filled": -4.89, "lowest_empty": -0.72}}, "dipole_e_Å": 0.16, "positions_Å": "Sr19 6.11 3.56 13.55; Sr21 10.20 3.60 13.60; Sr24 8.16 -0.13 13.43; Sr25 14.28 3.57 13.52; Sr27 12.20 -0.12 13.43; F43 10.19 1.27 12.73; F44 10.19 3.53 11.01; F61 8.15 4.65 12.62; F63 12.23 4.64 12.62; F68 10.18 5.98 14.14; N80 8.16 3.44 15.44; C81 8.22 4.70 16.17; C82 8.41 2.33 16.16; C83 8.93 2.45 17.58; N84 8.21 1.14 15.63; C85 8.40 -0.02 16.48; H86 7.70 5.46 15.59; H87 7.69 4.66 17.13; H88 9.24 5.06 16.37; H89 9.56 1.60 17.84; H90 8.11 2.48 18.30; H91 9.51 3.36 17.72; H92 8.00 -0.91 15.98; H93 9.45 -0.24 16.70; H94 7.86 0.05 17.43; N95 12.31 1.11 15.66; C96 12.45 -0.05 16.52; C97 12.45 2.31 16.20; C98 12.85 2.45 17.66; N99 12.25 3.40 15.45; C100 12.26 4.67 16.17; H101 13.49 -0.26 16.82; H102 11.84 0.01 17.44; H103 12.10 -0.94 16.00; H104 11.96 2.55 18.29; H105 13.46 3.34 17.82; H106 13.40 1.58 18.01; H107 11.78 5.43 15.56; H108 11.69 4.65 17.11; H109 13.27 5.04 16.41"}, {"state": "H(Me₂amd)", "formula": "C₄H₁₀N₂", "other_starts_relaxed_by_dft_lie_higher_by_eV": [0.05], "bonded_neighbours_Å": {"H1": "N2 1.00"}, "bader_charges_e": {"H1": 0.39, "N6": -1.24}}, {"state": "HF", "formula": "HF", "bonded_neighbours_Å": {"H1": "F2 0.92"}, "bader_charges_e": {"H1": 0.72, "F2": -0.72}}, {"state": "the surface without its Sr atom and 2 F", "formula": "Sr₂₆F₅₂", "other_starts_relaxed_by_dft_lie_higher_by_eV": [0.28, 0.48], "bonded_neighbours_Å": {"F62": "Sr20 2.35, Sr19 2.44, Sr18 2.46", "F42": "Sr26 2.36, Sr23 2.44, Sr8 2.46", "F43": "Sr21 2.41, Sr24 2.41, Sr9 2.51", "F44": "Sr9 2.38, Sr18 2.38, Sr8 2.38", "F68": "Sr19 2.34, Sr23 2.34", "Sr20": "F62 2.35, F50 2.39, F51 2.41, F69 2.43, F52 2.46, F65 2.49", "Sr26": "F42 2.36, F50 2.38, F53 2.41, F63 2.43, F56 2.46, F65 2.48", "Sr24": "F58 2.36, F61 2.40, F43 2.41, F67 2.44, F56 2.46, F64 2.47"}, "gap_eV": {"r²SCAN+rVV10": 5.98, "HSE06-D3(BJ)": 7.01}, "dipole_e_Å": 0.24, "positions_Å": "Sr20 8.00 7.05 13.36; Sr24 8.29 14.25 13.37; Sr26 6.03 10.44 13.36; F42 4.12 11.61 12.62; F43 6.28 15.40 12.67; F44 10.20 3.54 10.73; F62 8.04 4.81 12.62; F68 7.66 2.07 14.63"}, {"state": "Sr(Me₂amd)₂", "formula": "SrC₈H₁₈N₄", "bonded_neighbours_Å": {"Sr1": "N6 2.48, N21 2.49, N17 2.49, N2 2.49, C19 2.90, C4 2.90"}, "bader_charges_e": {"Sr1": 1.64, "N2": -1.32, "N6": -1.32, "N17": -1.32, "N21": -1.31}, "homo_lumo_gap_eV": {"r²SCAN+rVV10": 3.63, "HSE06-D3(BJ)": 3.98}, "positions_Å": "Sr1 10.47 9.16 10.46; N2 11.95 8.37 8.63; C3 12.57 7.23 7.99; C4 12.13 9.59 8.13; C5 12.99 9.86 6.91; N6 11.54 10.62 8.75; C7 11.73 11.95 8.24; H8 12.30 6.33 8.53; H9 13.67 7.28 7.98; H10 12.25 7.08 6.95; H11 13.80 10.54 7.17; H12 12.40 10.35 6.14; H13 13.41 8.95 6.50; H14 12.78 12.28 8.24; H15 11.36 12.08 7.21; H16 11.18 12.66 8.86; N17 8.26 8.72 11.52; C18 6.85 8.48 11.31; C19 8.75 8.75 12.76; C20 7.89 8.55 13.98; N21 10.07 8.97 12.91; C22 10.62 9.01 14.24; H23 6.65 8.49 10.24; H24 6.51 7.51 11.70; H25 6.21 9.25 11.76; H26 8.23 7.68 14.55; H27 7.98 9.41 14.65; H28 6.84 8.41 13.74; H29 10.48 8.07 14.80; H30 11.69 9.18 14.18; H31 10.20 9.82 14.86"}, {"state": "SrF₂", "formula": "SrF₂", "bonded_neighbours_Å": {"Sr1": "F3 2.11, F2 2.11"}, "bader_charges_e": {"Sr1": 1.68, "F3": -0.84}}]}, "run_times": ["r²SCAN+rVV10 relaxation in our DFT code, with the learned potential PET-MAD choosing the steps, 13 runs (78 to 109 atoms): 25 to 306 s each on 16 vCPUs (AMD EPYC, Intel Xeon).", "r²SCAN+rVV10 single point in our DFT code, with a search for lower electronic states, 13 runs (78 to 109 atoms): 33 to 261 s each on 16 vCPUs (AMD EPYC, AMD EPYC 9755, Intel Xeon).", "search for low forms with the learned potential PET-MAD and D3(BJ), 7 runs (78 to 109 atoms): 1,182 to 4,046 s each on 16 vCPUs (AMD EPYC, Intel Xeon).", "search for low forms with the learned potential PET-MAD and D3(BJ) (81 atoms): 1,567 s on 32 vCPUs (AMD EPYC).", "rev-vdW-DF2 single point in our DFT code, with a search for lower electronic states, 5 runs (78 to 109 atoms): 29 to 57 s each on 16 vCPUs (AMD EPYC).", "RPBE single point in our DFT code, with a search for lower electronic states, 5 runs (78 to 109 atoms): 20 to 242 s each on 16 vCPUs (AMD EPYC, AMD EPYC 9755, Intel Xeon).", "HSE06-D3(BJ) single point in our DFT code, with a search for lower electronic states, 3 runs (78 to 81 atoms): 13 to 14 s each on one H200.", "ωB97M-V single point in our DFT code, with a search for lower electronic states, 2 runs (78 to 81 atoms): 20 to 23 s each on one H200.", "HSE06-D3(BJ) single point in our DFT code, with a search for lower electronic states (95 atoms): 302 s on 16 vCPUs (Intel Xeon).", "ωB97M-V single point in our DFT code, with a search for lower electronic states (95 atoms): 2,301 s on 16 vCPUs (Intel Xeon).", "HSE06-D3(BJ) single point in our DFT code, with a search for lower electronic states (109 atoms): 15 s on one H100.", "ωB97M-V single point in our DFT code, with a search for lower electronic states, 2 runs (78 to 109 atoms): 22 to 32 s each on one H100.", "search for a molecule's low forms with the learned potential OrbMol-v2, 4 runs (2 to 31 atoms): 8 to 109 s each on 8 vCPUs (AMD EPYC, Intel Xeon).", "r²SCAN+rVV10 relaxation of a molecule in our DFT code, with the learned potential OrbMol-v2 choosing the steps, 5 runs (2 to 31 atoms): 12 to 52 s each on 16 vCPUs (AMD EPYC).", "r²SCAN+rVV10 single point of a molecule in our DFT code, with a search for lower electronic states, 4 runs (2 to 16 atoms): 29 to 47 s each on 8 vCPUs (AMD EPYC).", "rev-vdW-DF2 single point of a molecule in our DFT code, with a search for lower electronic states, 3 runs (2 to 16 atoms): 18 to 47 s each on 8 vCPUs (AMD EPYC).", "RPBE single point of a molecule in our DFT code, with a search for lower electronic states, 3 runs (2 to 16 atoms): 9 to 29 s each on 8 vCPUs (AMD EPYC).", "HSE06-D3(BJ) single point of a molecule in our DFT code, with a search for lower electronic states, 2 runs (16 to 31 atoms): 27 to 101 s each on 16 vCPUs (AMD EPYC).", "ωB97M-V single point of a molecule in our DFT code, with a search for lower electronic states (16 atoms): 129 s on 16 vCPUs (AMD EPYC).", "HSE06-D3(BJ) single point of a molecule in our DFT code, with a search for lower electronic states, 2 runs (2 to 3 atoms): 19 to 25 s each on 8 vCPUs (AMD EPYC).", "ωB97M-V single point of a molecule in our DFT code, with a search for lower electronic states, 2 runs (2 to 3 atoms): 66 to 75 s each on 8 vCPUs (AMD EPYC).", "r²SCAN+rVV10 single point of a molecule in our DFT code, with a search for lower electronic states (31 atoms): 89 s on 16 vCPUs (Intel Xeon).", "rev-vdW-DF2 single point of a molecule in our DFT code, with a search for lower electronic states (31 atoms): 82 s on 16 vCPUs (AMD EPYC 9755).", "RPBE single point of a molecule in our DFT code, with a search for lower electronic states (31 atoms): 49 s on 16 vCPUs (Intel Xeon).", "a run of our DFT code that needed more memory (31 atoms): 154 s on 16 vCPUs (AMD EPYC).", "ωB97M-V single point of a molecule in our DFT code, with a search for lower electronic states (31 atoms): 39 s on one H100.", "r²SCAN+rVV10 single point of the bulk crystal in our DFT code, with a search for lower electronic states (3 atoms): 4 s on 16 vCPUs (AMD EPYC).", "rev-vdW-DF2 single point of the bulk crystal in our DFT code, with a search for lower electronic states (3 atoms): 4 s on 16 vCPUs (AMD EPYC).", "RPBE single point of the bulk crystal in our DFT code, with a search for lower electronic states (3 atoms): 3 s on 16 vCPUs (AMD EPYC).", "HSE06-D3(BJ) single point of the bulk crystal in our DFT code, with a search for lower electronic states (3 atoms): 30 s on 16 vCPUs (AMD EPYC).", "ωB97M-V single point of the bulk crystal in our DFT code, with a search for lower electronic states (3 atoms): 18 s on one H200."]}